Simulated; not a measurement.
{"film": "amorphous In–Ga–Zn oxide (In:Ga:Zn = 1:4:1)", "defect": "one added H", "method": "Plane-wave PAW DFT in VASP 6.6.1, with the potentials In_d, Ga_d_GW, Zn, O and H, at 450 eV, in a periodic amorphous cell of about 72 metal atoms, made self-consistent at the one k-point (¼, ¼, ¼). Each run begins with a rough one in PBEsol, which in a charged cell gives a BRMIX warning, as it starts from neutral atoms. Every run is a single point at a structure that r²SCAN relaxed in our DFT code, in a cell that a learned potential had quenched. A defect's structure is a minimum from a search about one site. It needn't be the lowest there, nor its charge the stable one. The cell has one defect for about 100 O, and a uniform background cancels any charge. Its O are matched to the perfect film's by the least movement, which also names any vacant site, and a distance from the defect is from the nearest of that site and its H. r²SCAN and LAK are meta-GGAs, and HSE06 is a screened hybrid. A shift is a core electron's binding energy, as XPS sees it, less its element's mean in the perfect cell. An initial-state shift has no hole, and is that of the depth of r²SCAN's 1s level, for the metals too. A shift with the hole comes from the cost in total energy of taking an electron from one atom's O 1s, In 3d, Ga 2p or Zn 2p shell and out of the cell, while the valence electrons relax, without spin, and the atoms and the other core electrons are held. That cost less the 1s level's depth is set against its mean over eight O, or two atoms of that metal, drawn at random from the perfect cell, and the difference is added to the initial-state shift. A defect's cell is aligned with the perfect one on the levels of the half of the atoms that lie furthest from the defect. The atoms described are any hydroxyl's O, the nearest metal to any H on metal and, where electrons are trapped, the nearby metal or pair of metals whose spheres gain most s electrons in r²SCAN. Beside an H, those must also match the metals that hold the electrons in our DFT code. If that leaves no O or no metal, the most changed one is added, which is that within 4 Å whose 1s level the defect moves most, up or down. In, Ga and Zn count as bonded to O within 2.65, 2.35 and 2.5 Å, and to H within 2.45, 2.2 and 2.25, and H to O within 1.3.", "film's_making": "The film is modelled by 8 cubic, periodic and stoichiometric cells of 174 atoms, with no surface and no hydrogen of their own. A learned potential cooled each from a melt, at 10 K/ps from 1,900 to 700 K, at no pressure. r²SCAN relaxed the cells to zero pressure, though a cube keeps a shear stress of about 1 GPa, and aged them: it put a vacancy (neutral, and +2) or a proton at each O, or a hydride beside each metal atom, relaxed, undid that and relaxed again, and kept any form that was over 0.04 eV lower with no O–O or metal–metal bond. A wider search can still find lower ones. A sputtered or ALD film isn't made so, and its structure may differ.", "known_errors": "An initial-state shift can have the wrong sign beside a defect: in our first 450 or so defects, r²SCAN's hole added 0.4 to 1.0 eV at a hydroxyl, and took 0.3 to 1.0 eV from a metal with trapped electrons, 0.2 ± 0.1 from a hydride's metal and 0.1 ± 0.2 from an O beside a vacancy. Beside a charged defect that was alone, with no free carriers, the shifts would be roughly 0.2 eV higher for each positive charge and lower for each negative one, which can be 100% of them, and that isn't added. The few drawn atoms leave the zero of the shifts with a hole unsure by about 0.04 eV, or 8% of a shift of 0.5 eV. In five defects' cells, a cutoff of 600 eV or four k-points moved r²SCAN's shifts by at most 0.01 eV, or 2% of their mean size. Between gases, such shifts were within about 5% of those of PySCF with all electrons, though each metal had only two or three gases. No larger cell was tried, and no second code has repeated a film.", "lab_check": "Against hydroxyls' measured O 1s shifts in eight crystalline hydroxides and oxyhydroxides, r²SCAN's were 14% (0.16 eV) off on average, mostly too small, which passes our bar of 25%. LAK's and HSE06's were 12% off. In amorphous InGaZnO₄, ZnGa₂O₄ and ZnAl₂O₄, seven separations of O 1s from a metal's line, less the same in that metal's own oxide, were 92% (0.23 eV) off in r²SCAN, which misses that bar, though the sources themselves scatter by 0.1 to 0.3 eV. The shifts of metal–metal bonds in GaSe and InSe had the right sign and were 33% too small, but are too few for a test. No shift at a vacancy or a hydride was checked.", "series": "XPS shifts: added H atoms in amorphous In–Ga–Zn oxide (In:Ga:Zn = 1:4:1)", "cell": {"name": "cell 5, site 136", "atoms_with_no_defect": "In12 Ga48 Zn12 O102", "side_Å": 12.86, "film's_density_g/cm³": 5.53}, "charge": "+1", "hydrogen_is": "a hydroxyl", "atoms_within_4_Å_of_the_defect_or_described_below,_by_their_numbers_in_this_cell,_xyz_in_Å": "H 174: 0.00 0.00 0.00; O 153: -0.71 -0.61 -0.37; O 148: 1.23 0.88 0.39; Ga 27: -2.18 -0.25 0.66; Ga 40: 2.32 -0.24 -0.52; Zn 66: 0.00 0.61 -2.43; O 75: 1.35 -0.85 -2.00; Zn 65: -0.10 -2.24 -1.39; O 74: 2.38 -1.64 0.68; O 111: -1.23 2.12 -1.79; O 136: -2.52 1.53 0.80; Ga 54: 1.49 2.63 0.71; O 80: -1.84 -0.63 2.47; Zn 68: 2.06 -0.63 2.45; O 109: 0.99 0.55 3.48; Ga 14: -0.81 0.43 3.61; Ga 41: -2.57 2.66 -0.66; O 112: -3.54 -1.33 0.03; O 137: 0.02 3.73 0.76; O 84: 0.99 2.19 -3.13", "atoms": [{"line": "O 1s of atom 153", "is": "a hydroxyl's O", "neighbours_(and_how_many_O_each_metal_has)": "Ga at 1.83 Å (4 O), Zn at 2.01 Å (5 O); H at 1.008 Å", "from_the_defect_Å": 1.01, "in_the_perfect_film": "Ga at 1.78 Å (4 O), Zn at 1.91 Å (5 O), Zn at 2.02 Å (5 O)", "moved_from_there_Å": 0.3, "initial-state_shift_in_r²SCAN_eV": 0.86, "of_which_the_change_from_the_perfect_film_eV": 1.54, "shift_with_the_hole_eV": {"r²SCAN": 1.48, "LAK": 1.57, "HSE06": 1.5}}, {"line": "Zn 2p of atom 66", "is": "the most changed metal within 4 Å", "neighbours": "O at 1.96, 1.99, 2.04 and 2.04 Å; nearest metal Ga at 2.66 Å", "from_the_defect_Å": 2.51, "in_the_perfect_film": "O at 2.02, 2.03, 2.06, 2.07 and 2.14 Å; nearest metal Ga at 2.72 Å", "moved_from_there_Å": 0.26, "initial-state_shift_in_r²SCAN_eV": 0.05, "of_which_the_change_from_the_perfect_film_eV": 0.46, "shift_with_the_hole_eV": {"r²SCAN": 0.03, "LAK": 0.04, "HSE06": 0.06}}], "other_atoms_within_4_Å": {"columns": "the atom (and its neighbours), its distance from the defect in Å, its initial-state shift in r²SCAN, and the change in that from the perfect film, in eV", "rows": ["O 148 (Ga2, was Ga2Zn) 1.56 0.19 0.34", "Ga 27 (4 O) 2.29 0.38 0.40", "Ga 40 (4 O) 2.39 0.29 0.28", "O 75 (Ga2Zn2) 2.55 0.71 0.50", "Zn 65 (5 O) 2.64 0.44 0.45", "O 74 (Ga2Zn2) 2.97 0.51 0.23", "O 111 (Ga2Zn) 3.03 -0.39 0.21", "O 136 (InGa2) 3.05 0.13 0.15", "Ga 54 (4 O) 3.10 0.03 0.14", "O 80 (Ga3) 3.14 0.79 0.06", "Zn 68 (4 O, was 5 O) 3.26 0.33 0.31", "O 109 (Ga2Zn) 3.66 -0.07 0.14", "Ga 14 (4 O) 3.73 0.28 0.03", "Ga 41 (4 O) 3.76 0.07 0.12", "O 112 (InGa2Zn) 3.78 0.68 0.26", "O 137 (In2Ga) 3.80 -0.10 0.03", "O 84 (Ga2Zn) 3.94 -0.74 0.08"]}, "initial-state_shifts_in_r²SCAN_of_the_cell's_101_O_other_than_a_hydroxyl's": {"mean_change_from_the_perfect_film_of_the_10_within_4_Å_eV": 0.2, "greatest_eV": {"here": 1.19, "at_the_same_sites_in_the_perfect_film": 1.21}, "number_over_+0.8_eV": {"here": 4, "at_the_same_sites_in_the_perfect_film": 3}}, "rough_addition_to_the_shifts_beside_the_defect_if_it_were_alone,_with_no_background_or_free_carriers,_as_a_point_charge_in_the_film's_calculated_static_permittivity_eV": 0.22, "mean_seconds_for_one_hole_on_16_vCPUs,_with_the_last_two_starting_from_r²SCAN's_orbitals": {"the start in PBEsol": 306, "r²SCAN": 474, "LAK": 456, "HSE06": 3088}, "run_times": ["r²SCAN ground state, with core levels and field gradients, in VASP, 2 runs (174 to 175 atoms): 490 to 559 s each on 16 vCPUs (Intel Xeon).", "single points with a core hole in r²SCAN, then LAK, then HSE06, in VASP, 2 runs (175 atoms): 3,697 to 4,956 s each on 16 vCPUs (AMD EPYC, Intel Xeon).", "LAK ground state, with core levels and field gradients, in VASP (175 atoms): 995 s on 16 vCPUs (AMD EPYC).", "HSE06 ground state, with core levels and field gradients, in VASP (175 atoms): 4,517 s on 16 vCPUs (Intel Xeon)."]}